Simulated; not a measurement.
{"material": "amorphous SiO₂/largely crystalline HfO₂ with an oxide layer of 75% Sr and 25% Zr", "family": "dipole layers between amorphous silica and largely crystalline hafnia", "design": {"dopant": "Sr", "codopant": "Zr", "share": 25}, "added_cations_1e14_per_cm2": {"Sr": 5.44, "Zr": 1.81}, "method": "Learned potentials made this structure. NEP89 quenched the two films, and PET-MAD relaxed them, and then, with every mass set to 25 u, melted the middle of the stack at 5000 K, held it at 3200 K for 4.5 ps, cooled it to 1400 K in 9 ps and then to 100 K, and relaxed it. r²SCAN at 500 eV (PAW, Γ point, dipole correction) then relaxed it for up to 12 steps, towards 0.12 eV/Å. Atoms tagged 0 stayed where the potentials put them, and those tagged 2 moved as one body. The undoped stacks' and crystalline oxides' values were calculated beforehand in the DFT code, with the same PAW files. A threshold shift is the vacuum step of a blank, which is the same stack with a layer of HfO₂, less this stack's.", "check_against_measurements": "This method missed its check: for six elements, differences between mean shifts were 0.32 V off, where 0.25 was allowed and predicting no change gives 0.44. That supports a large change's direction, and not its size. The other quantities are unchecked. Measured with Sr alone, in other stacks: the most negative of five caps of unknown dose (Kirsch et al., Applied Physics Letters, 2008), whose shifts were 0.25 to 0.6 V in size (Sivasubramani et al., VLSI Symposium 2007). No measured shift was compared for Zr.", "limits": "There is no silicon channel, gate metal or fixed charge, and the layer was put at the interface by hand. The potentials have no explicit long-range electrostatics. PET-MAD's energies favour large dipoles more than r²SCAN's do, so it probably exaggerates differences between layers. The slab's free faces can set its gap. The melt's height is fixed by an assumed volume for each oxide, which the added thickness mostly repeats.", "note": "This is one small glass. Its step scatters from glass to glass by 0.6 to 1.2 V, depending on the layer, so only the mean of many is a prediction. A state's shares are as the DFT code divides it among the atoms, and another division would give other shares.", "zero_of_the_shifts": "The blank only adds HfO₂ to HfO₂, which should shift nothing, yet its vacuum step lies 0.26 ± 0.05 V from that of the stack with no layer, for an unknown cause. So the zero of these shifts is unsure by about that much, and those from the blank were mostly more negative than the measured ones.", "threshold_shift_of_all_cells_V": {"mean": -1.057, "standard_error": 0.075, "cells": 128, "mean_from_the_stack_with_no_layer": -0.793}, "r2SCAN": {"vacuum_step_hafnia_less_silica_eV": -0.552, "slab_gap_eV": 3.806, "highest_filled_state_shares": {"O": 0.95, "Si": 0.0, "Hf": 0.05, "Sr": 0.0, "Zr": 0.0}, "lowest_empty_state_shares": {"O": 0.59, "Si": 0.35, "Hf": 0.02, "Sr": 0.03, "Zr": 0.01}, "threshold_shift_V": -0.195, "largest_force_left_eV_per_angstrom": 0.083, "dopants": {"Sr": {"effective_coordination_number": 5.15, "oxygen_bond_angstrom": 2.519, "share_of_its_oxygens_on_Si": 0.66, "share_of_its_oxygens_on_Hf": 0.45}, "Zr": {"effective_coordination_number": 5.07, "oxygen_bond_angstrom": 2.085, "share_of_its_oxygens_on_Si": 0.58, "share_of_its_oxygens_on_Hf": 0.33}}, "Si_O_Si_bridges": 39, "oxygens_on_one_Si": 18, "O_O_bonds": 0}, "structure_from_the_learned_potentials": {"cell_angstrom": [10.5, 10.5, 29.0], "elements": "O Si Si O Si Si O O O O O O O O Si Si O Si O O Si O Si O O O O O O O O O Si Si Si Si O Si O O O O O O O O O Si Si Si O O Si O Si Si Si O O Si O Si O O O O O O O O Si O O O O Hf O Hf Hf O O Hf O O Hf O O O O O O O O O Hf O O O O Hf Hf O Hf Hf Hf O O Hf O Hf O O Hf Hf Hf O Hf O Hf Hf O Hf O O O O O O O O O O O O Hf O O Hf O O Hf Hf O O O O O Sr Zr Sr O Sr Sr Sr O O O O Zr O O Sr", "tags": "001111010100100111101010100001111000001110011111100001000101111000001001212112212111211222221112121212211222212222211212111111122121111222211212111111111111111111", "positions_angstrom": [[3.792, 8.636, 7.6], [7.759, 6.128, 5.867], [9.218, 1.196, 9.349], [3.058, 0.278, 13.497], [10.436, 8.772, 8.862], [3.977, 9.294, 10.786], [2.529, 9.743, 5.671], [4.136, 4.952, 9.786], [0.84, 8.974, 7.474], [9.563, 7.419, 8.771], [9.82, 1.981, 8.003], [0.315, 0.647, 5.983], [0.761, 8.588, 10.227], [5.934, 2.507, 5.577], [5.158, 8.145, 8.341], [4.352, 7.684, 14.885], [5.721, 2.854, 10.017], [3.185, 1.164, 8.996], [2.496, 3.861, 14.408], [5.305, 6.587, 7.959], [10.184, 2.596, 12.06], [7.894, 6.068, 7.478], [4.262, 3.455, 10.528], [7.062, 10.428, 5.531], [0.974, 3.583, 12.134], [6.581, 5.103, 5.419], [7.075, 1.338, 7.729], [5.059, 8.904, 5.294], [7.426, 7.683, 5.458], [5.078, 8.439, 9.909], [2.322, 5.734, 12.333], [4.924, 10.248, 11.719], [8.588, 5.139, 11.398], [0.003, 4.905, 6.006], [1.467, 10.311, 6.756], [2.9, 5.617, 5.8], [6.392, 8.9, 7.599], [5.436, 4.038, 5.884], [9.771, 6.163, 11.809], [4.46, 3.712, 12.068], [7.639, 1.319, 9.929], [0.161, 3.307, 5.853], [8.515, 2.015, 5.68], [2.743, 6.538, 18.007], [3.021, 8.229, 11.468], [10.154, 1.718, 10.617], [3.05, 2.493, 9.953], [4.537, 10.205, 13.324], [6.212, 1.675, 9.034], [7.073, 1.446, 6.11], [10.377, 5.223, 7.605], [4.625, 1.343, 8.308], [3.629, 8.592, 5.964], [8.724, 5.017, 9.748], [6.535, 8.962, 5.96], [9.963, 1.967, 6.383], [4.356, 5.309, 8.224], [8.865, 3.576, 12.008], [9.2, 5.596, 5.285], [8.987, 10.352, 17.369], [3.062, 10.367, 9.97], [1.596, 4.601, 13.268], [9.521, 10.119, 9.068], [1.372, 5.433, 5.332], [4.016, 4.548, 5.213], [2.956, 5.472, 7.426], [5.168, 4.098, 7.5], [2.117, 0.875, 7.83], [5.686, 0.386, 14.246], [3.246, 7.139, 5.392], [9.157, 5.873, 8.458], [7.107, 5.381, 11.945], [4.245, 7.444, 23.787], [4.097, 1.374, 16.303], [0.748, 10.259, 23.742], [4.248, 2.786, 17.686], [4.156, 9.216, 20.142], [0.747, 3.639, 22.252], [4.248, 8.89, 22.265], [7.696, 4.073, 20.17], [5.999, 5.054, 21.77], [5.94, 5.284, 19.694], [8.286, 9.806, 18.74], [2.924, 6.984, 15.023], [4.246, 3.638, 22.254], [2.025, 3.392, 17.394], [0.662, 6.53, 16.685], [5.999, 10.304, 21.78], [0.746, 5.004, 23.727], [7.745, 10.258, 23.741], [7.749, 5.005, 23.727], [2.497, 5.053, 21.771], [9.292, 1.535, 17.398], [6.315, 1.672, 17.478], [2.412, 10.408, 19.658], [7.744, 2.2, 23.783], [2.543, 9.169, 18.028], [7.744, 7.445, 23.786], [9.344, 4.15, 18.095], [5.996, 6.3, 23.357], [9.309, 5.548, 19.682], [4.245, 2.198, 23.785], [0.747, 8.892, 22.267], [7.502, 7.896, 18.108], [5.722, 0.012, 16.286], [2.498, 2.524, 21.97], [9.497, 7.778, 21.975], [7.747, 8.892, 22.266], [9.496, 10.304, 21.785], [7.796, 3.048, 17.249], [5.996, 7.777, 21.974], [2.496, 10.305, 21.783], [9.496, 6.299, 23.357], [9.495, 1.057, 23.366], [2.496, 6.3, 23.357], [4.191, 4.61, 16.521], [0.452, 2.786, 18.474], [0.747, 2.201, 23.782], [0.818, 7.876, 18.268], [5.996, 1.053, 23.364], [5.849, 9.294, 18.089], [2.604, 5.386, 19.711], [7.637, 6.871, 16.383], [3.808, 1.372, 19.054], [0.514, 8.445, 13.153], [4.639, 8.683, 16.114], [7.476, 6.667, 19.812], [9.496, 2.525, 21.972], [4.251, 10.256, 23.739], [4.191, 3.968, 19.789], [4.248, 5.004, 23.727], [4.244, 6.553, 20.053], [0.616, 5.4, 14.305], [0.968, 8.953, 20.093], [4.2, 8.048, 18.49], [9.498, 5.053, 21.77], [5.995, 2.525, 21.971], [7.746, 3.64, 22.253], [2.497, 7.779, 21.975], [0.915, 1.074, 19.12], [6.079, 5.498, 16.263], [2.497, 1.055, 23.365], [0.852, 3.814, 20.086], [0.747, 7.445, 23.786], [6.242, 4.129, 17.987], [9.376, 7.24, 18.493], [5.697, 6.641, 17.976], [1.17, 10.432, 11.955], [2.161, 5.415, 15.988], [4.75, 6.268, 12.07], [4.615, 8.564, 13.55], [6.096, 0.615, 19.658], [9.744, 7.364, 15.008], [6.589, 3.134, 13.062], [10.348, 1.544, 13.24], [7.767, 10.142, 16.25], [5.384, 6.427, 14.631], [10.261, 9.401, 17.013], [1.014, 7.246, 11.804], [7.255, 3.903, 15.558], [0.768, 6.281, 19.708], [1.966, 1.602, 15.081]]}, "structure_after_r2SCAN": {"cell_angstrom": [10.5, 10.5, 29.0], "elements": "O Si Si O Si Si O O O O O O O O Si Si O Si O O Si O Si O O O O O O O O O Si Si Si Si O Si O O O O O O O O O Si Si Si O O Si O Si Si Si O O Si O Si O O O O O O O O Si O O O O Hf O Hf Hf O O Hf O O Hf O O O O O O O O O Hf O O O O Hf Hf O Hf Hf Hf O O Hf O Hf O O Hf Hf Hf O Hf O Hf Hf O Hf O O O O O O O O O O O O Hf O O Hf O O Hf Hf O O O O O Sr Zr Sr O Sr Sr Sr O O O O Zr O O Sr", "tags": "001111010100100111101010100001111000001110011111100001000101111000001001212112212111211222221112121212211222212222211212111111122121111222211212111111111111111111", "positions_angstrom": [[3.792, 8.636, 7.6], [7.759, 6.128, 5.867], [9.216, 1.204, 9.35], [3.017, 0.364, 13.448], [10.433, 8.775, 8.861], [3.972, 9.31, 10.78], [2.529, 9.743, 5.671], [4.132, 4.949, 9.78], [0.84, 8.974, 7.474], [9.558, 7.424, 8.756], [9.82, 1.981, 8.003], [0.315, 0.647, 5.983], [0.759, 8.59, 10.22], [5.934, 2.507, 5.577], [5.158, 8.145, 8.341], [4.306, 7.784, 14.86], [5.697, 2.836, 10.036], [3.184, 1.17, 8.995], [2.458, 3.914, 14.426], [5.305, 6.587, 7.959], [10.166, 2.628, 12.058], [7.894, 6.068, 7.478], [4.245, 3.459, 10.534], [7.062, 10.428, 5.531], [0.956, 3.609, 12.142], [6.581, 5.103, 5.419], [7.075, 1.338, 7.729], [5.059, 8.904, 5.294], [7.426, 7.683, 5.458], [5.082, 8.468, 9.901], [2.319, 5.741, 12.308], [4.905, 10.302, 11.689], [8.566, 5.157, 11.384], [0.003, 4.905, 6.006], [1.467, 10.311, 6.756], [2.9, 5.617, 5.8], [6.392, 8.9, 7.599], [5.436, 4.038, 5.884], [9.744, 6.192, 11.773], [4.433, 3.718, 12.073], [7.64, 1.335, 9.921], [0.161, 3.307, 5.853], [8.515, 2.015, 5.68], [2.732, 6.649, 17.962], [3.025, 8.237, 11.456], [10.143, 1.746, 10.614], [3.036, 2.498, 9.944], [4.499, 10.294, 13.291], [6.205, 1.678, 9.034], [7.073, 1.446, 6.11], [10.377, 5.223, 7.605], [4.625, 1.343, 8.308], [3.629, 8.592, 5.964], [8.717, 5.012, 9.736], [6.535, 8.962, 5.96], [9.963, 1.967, 6.383], [4.356, 5.309, 8.224], [8.848, 3.602, 12.001], [9.2, 5.596, 5.285], [8.953, 10.479, 17.284], [3.047, 10.368, 9.954], [1.579, 4.641, 13.266], [9.521, 10.126, 9.068], [1.372, 5.433, 5.332], [4.016, 4.548, 5.213], [2.956, 5.472, 7.426], [5.168, 4.098, 7.5], [2.117, 0.875, 7.83], [5.636, 0.499, 14.206], [3.246, 7.139, 5.392], [9.157, 5.873, 8.458], [7.079, 5.396, 11.912], [4.204, 7.593, 23.752], [4.045, 1.473, 16.284], [0.707, 10.407, 23.707], [4.248, 2.898, 17.659], [4.124, 9.347, 20.099], [0.706, 3.787, 22.217], [4.207, 9.039, 22.23], [7.662, 4.209, 20.145], [5.959, 5.202, 21.736], [5.917, 5.421, 19.659], [8.261, 9.933, 18.661], [2.887, 7.069, 14.989], [4.206, 3.786, 22.22], [2.001, 3.557, 17.383], [0.632, 6.61, 16.668], [5.958, 10.452, 21.746], [0.706, 5.152, 23.692], [7.704, 10.406, 23.707], [7.708, 5.154, 23.692], [2.457, 5.201, 21.736], [9.28, 1.651, 17.323], [6.26, 1.825, 17.433], [2.386, 10.528, 19.618], [7.704, 2.349, 23.748], [2.509, 9.292, 17.985], [7.704, 7.593, 23.751], [9.294, 4.26, 18.052], [5.955, 6.449, 23.322], [9.283, 5.661, 19.645], [4.204, 2.347, 23.75], [0.706, 9.04, 22.233], [7.485, 8.013, 18.071], [5.676, 0.128, 16.257], [2.457, 2.672, 21.935], [9.456, 7.926, 21.941], [7.706, 9.04, 22.231], [9.455, 10.452, 21.751], [7.78, 3.163, 17.17], [5.955, 7.926, 21.939], [2.456, 10.453, 21.748], [9.455, 6.447, 23.322], [9.454, 1.205, 23.331], [2.456, 6.448, 23.322], [4.195, 4.721, 16.493], [0.418, 2.922, 18.424], [0.706, 2.349, 23.747], [0.785, 7.993, 18.233], [5.956, 1.201, 23.329], [5.818, 9.43, 18.042], [2.58, 5.514, 19.67], [7.614, 7.0, 16.345], [3.798, 1.499, 19.022], [0.497, 8.476, 13.118], [4.592, 8.79, 16.083], [7.446, 6.801, 19.779], [9.455, 2.674, 21.937], [4.21, 10.405, 23.704], [4.171, 4.106, 19.71], [4.207, 5.152, 23.693], [4.203, 6.683, 20.025], [0.595, 5.477, 14.263], [0.934, 9.09, 20.045], [4.168, 8.172, 18.452], [9.457, 5.201, 21.735], [5.954, 2.673, 21.936], [7.705, 3.788, 22.218], [2.457, 7.927, 21.94], [0.922, 1.211, 19.019], [6.072, 5.615, 16.23], [2.456, 1.203, 23.33], [0.783, 3.942, 20.047], [0.706, 7.593, 23.751], [6.29, 4.284, 17.948], [9.346, 7.348, 18.456], [5.672, 6.769, 17.941], [1.14, 10.455, 11.935], [2.145, 5.5, 15.989], [4.744, 6.284, 12.094], [4.574, 8.663, 13.529], [6.1, 0.738, 19.619], [9.723, 7.454, 14.985], [6.573, 3.116, 13.05], [10.31, 1.572, 13.237], [7.72, 10.324, 16.174], [5.358, 6.545, 14.61], [10.202, 9.495, 16.926], [1.004, 7.251, 11.802], [7.222, 4.01, 15.485], [0.747, 6.411, 19.664], [1.917, 1.647, 15.089]]}, "run_times": ["melt and quench of 2 cells with the learned potential PET-MAD, 64 runs (162 atoms): 3,407 to 6,170 s each on 4 vCPUs (AMD EPYC).", "r²SCAN relaxation, 128 runs (162 atoms): 111 to 1,262 s each on 16 vCPUs (AMD EPYC, Intel Xeon).", "HSE06 single point, 4 runs (162 atoms): 439 to 702 s each on 16 vCPUs (AMD EPYC)."]}